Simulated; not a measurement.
{"subject": "Segregation of Al in place of Sc to the coincidence interface of Al3Sc(111) with Ta-terminated WC-type TaN(0001)", "series": ["Guests in place of Sc at the coincidence interface of Al3Sc(111) with Ta-terminated WC-type TaN(0001), in which the guest changes", "Al in place of Sc at the interfaces of Al3Sc (L12), in which the other material or the faces that meet changes"], "method": "Plane-wave PAW r²SCAN, at a cutoff of 510 eV, with no spin–orbit coupling, zero-point energy or entropy. The periodic cell has 156 sites and one guest for every 0.87 nm² of the interface, 10.0 Å from its images. Its size is fixed, and its second interface, whose atoms are held, is 14.3 Å away across the Al3Sc. The learned potential PET-MAD proposed forms at the interface from 20 starts. r²SCAN relaxed 2 of those forms, mostly the likeliest to be lowest. The perfect crystal, in a cell of 108 sites, was searched likewise. A guest beside a vacancy wasn't tried, and a large one may lie lower there. Nor was it tried on the sites of the TaN or inside that, where it may lie lower. Relaxations ran to 0.015 eV/Å, looser than the program's default, on 4 k-points with a Gaussian smearing of 0.25 eV. Each energy is a single point on 27 k-points, at a smearing of 0.15 eV, with a search for lower electronic states, extrapolated to no smearing. In those the program solves a few k-points and interpolates to the rest, which isn't its default, and the search's trials take a coarser mesh. The other cells' meshes are about as dense. The other methods are such single points on r²SCAN's lowest structures, scaled to their own volume of Al3Sc: PBEsol (480 eV, lengths × 0.9961) and RPBE (480 eV, lengths × 1.0128). Neighbours are an element's atoms up to 1.25 times as far as its nearest. A Bader charge is left out where the program warned that the basins are ill-defined. A segregation energy is a form's energy less that of the guest's lowest form in the perfect crystal, so a negative one means that the interface binds it. Whether the guest would dissolve or precipitate isn't tested.", "known_errors": "In our tests on 6 cases at interfaces, twice the area moved the lowest segregation energy by 0.04 eV on average (8% of the mean size, and at most 0.11 eV), and the change in the work of separation by 0.07 eV on average (8% of the mean size, and at most 0.18 eV). Harder searches on other potentials found a form over 0.05 eV lower, in the bulk or at the interface, in none of 20 random cases, and on the faces in 4 of 20. None of those tests had a compound wire or SiO2. ", "lab_check": "Too few measurements could be compared to pass or fail our segregation energies at interfaces. Against the only one, a loosely measured enthalpy at Al's interface with Al₂O₃, r²SCAN bound the guest too weakly, by 57% of the measured size.", "clean_interface": {"method": "r²SCAN", "surface_cells_of_wire_and_partner": [1, 4], "angle_between_their_shortest_lattice_vectors_deg": 0.0, "wire_strain_percent": 0, "partner_principal_strains_percent": [-1.6, -1.6], "wire_thickness_A": 14.3, "partner_thickness_A": 11.1, "wire_atoms_in_a_full_layer": 12, "wire_atoms_added_at_the_interface": 0, "wires_outer_layers": [{"atoms": 12, "spacing_from_the_partners_first_layer_A": 2.37}], "pairs_across_the_interface": {"Al-N": {"shortest_A": 3.78}, "Al-Ta": {"shortest_A": 2.82, "within_3.49_A": {"pairs_per_nm2": 31.1, "mean_A": 2.85}}, "Sc-N": {"shortest_A": 4.02}, "Sc-Ta": {"shortest_A": 3.06, "within_4.08_A": {"pairs_per_nm2": 10.4, "mean_A": 3.06}}}, "work_of_separation_J_m2": 4.36, "work_of_parting_one_layer_within_the_wire_J_m2": 2.73, "found_by": "learned potentials' searches over translations and the number of the wire's formula units, with the lowest forms relaxed in r²SCAN. The orientation and termination were chosen, and the interface was kept sharp."}, "in_the_perfect_crystal": [{"form": "in place of Sc", "r²SCAN": {"site_without_the_guest": {"neighbours": "12 Al at a mean 2.89 Å", "Voronoi_volume_A3": 17.1}, "guest_to_neighbours_A": {"Al": [2.84, 2.84, 2.84, 2.84, 2.84, 2.84, 2.84, 2.84, 2.84, 2.84, 2.84, 2.85]}, "guest_Voronoi_volume_A3": 16.2, "largest_move_of_the_host_A": 0.05, "guest_Bader_charge_e": 0.2}}], "at_the_interface": [{"form": "in place of Sc, 1.4 Å from the plane", "such_places_per_nm2": 3.46, "r²SCAN": {"site_without_the_guest": {"neighbours": "9 Al at a mean 2.88 Å and 3 Ta at a mean 3.06 Å", "Voronoi_volume_A3": 17.6}, "guest_to_neighbours_A": {"Ta": [2.85, 2.85, 2.85], "Al": [2.86, 2.86, 2.86, 2.86, 2.86, 2.86, 2.94, 2.94, 2.94], "N": [3.79]}, "guest_Voronoi_volume_A3": 16.8, "largest_move_of_the_host_A": 0.1, "segregation_energy_eV": -0.94}}, {"form": "in place of Sc, 3.6 Å from the plane", "such_places_per_nm2": 3.46, "r²SCAN": {"site_without_the_guest": {"neighbours": "12 Al at a mean 2.92 Å", "Voronoi_volume_A3": 17.5}, "guest_to_neighbours_A": {"Al": [2.84, 2.84, 2.84, 2.85, 2.85, 2.85, 2.86, 2.86, 2.86, 2.96, 2.96, 2.96]}, "guest_Voronoi_volume_A3": 16.8, "largest_move_of_the_host_A": 0.07, "segregation_energy_eV": -0.08}}], "lowest_form": {"segregation_energy_eV": {"r²SCAN": -0.94, "PBEsol": -0.82, "RPBE": -0.71}, "agreement": "The methods agree on the sign. In r²SCAN, PBEsol and RPBE the interface binds the guest. They span 0.23 eV, or 24% of the largest."}, "cohesion": {"method": "The cell is parted between its two materials by 13 Å of vacuum, with a dipole correction, and relaxed. The change in the work of separation is the guest's energy on the faces less that in its lowest form at the interface (Rice and Wang's measure), so a positive one strengthens it and a negative one embrittles it. This is ideal brittle parting, with no plasticity, and it matters only as far as the guest gathers there. r²SCAN relaxed 3 of the potential's forms on the faces. The two materials stay joined at the cell's second interface.", "lab_check": "This sort missed its lab check, of the sign of a guest's effect on adhesion. With the guest in the lowest form that counted on either face, r²SCAN (in some cases r²SCAN+rVV10) had the right sign in 12 of 13 cases where it lowers a measured adhesion, and in 6 of 11 where it raises one (3 of 11 before we found values on oxides' faces unsound, and stopped counting them). With the guest kept on the wire's face those were 9 of 13 and 9 of 11. Most of the measurements are loose, and a bare face can be far more reactive than a real one.", "doubts": ["Some of these results are doubtful; see the notes after them."], "with_the_guest_on_the_face_of_the_wire": {"form": "in place of Sc, in the outermost plane of the face of Al3Sc", "r²SCAN": {"site_without_the_guest": {"neighbours": "9 Al at a mean 2.88 Å"}, "guest_to_neighbours_A": {"Al": [2.86, 2.86, 2.86, 2.86, 2.87, 2.87, 2.96, 2.96, 2.96]}, "largest_move_of_the_host_A": 0.09, "guest_Bader_charge_e": 0.14, "change_in_work_function_eV": -0.06, "segregation_energy_eV": -0.88}, "change_in_work_of_separation_eV_per_guest": {"r²SCAN": 0.05, "PBEsol": -0.01, "RPBE": 0.06}, "at_this_coverage": {"r²SCAN": {"J_m2": 0.01, "percent_of_the_clean_work": 0.2}}, "agreement": "In RPBE it raises the work of separation of the interface. In r²SCAN and PBEsol the value is within 0.05 eV of zero. They span 0.07 eV, or 117% of the largest."}, "with_the_guest_on_the_face_of_the_other_material": {"form": "2.1 Å beyond the outermost plane of the face of TaN, with one Sc site left empty on the other face", "r²SCAN": {"site_without_the_guest": {"neighbours": "9 Al at a mean 2.88 Å"}, "guest_to_neighbours_A": {"Ta": [2.7, 2.7, 2.7]}, "largest_move_of_the_host_A": 0.14, "change_in_work_function_eV": -0.52, "segregation_energy_eV": -0.41}, "change_in_work_of_separation_eV_per_guest": {"r²SCAN": 0.52, "PBEsol": 0.78, "RPBE": 0.58}, "at_this_coverage": {"r²SCAN": {"J_m2": 0.1, "percent_of_the_clean_work": 2.2}}, "agreement": "The methods agree on the sign. In r²SCAN, PBEsol and RPBE it raises the work of this parting, which isn't the easiest. They span 0.26 eV, or 33% of the largest."}, "notes_on_the_results": {"doubts": ["In r²SCAN, on the faces, the cell without the guest is magnetic, which may be an artefact.", "The clean Al3Sc parts more easily within itself, so this isn't where the joint would break, and its own atoms may also gain by staying on the other face."]}}, "structure": {"about": "The lowest form at the interface, relaxed in r²SCAN, in Å, from the guest outwards. The interface is normal to z.", "cell": [[8.669, 5.005, 0.0], [-8.669, 5.005, 0.0], [-2.89, 1.668, 25.415]], "atoms": "Al 0.00 0.00 0.00; Ta 0.00 -1.66 2.32; Ta -1.44 0.83 2.32; Ta 1.44 0.83 2.32; Al -1.41 -2.48 0.00; Al 1.41 -2.48 -0.01; Al -2.86 0.02 -0.01; Al -1.44 2.47 0.00; Al 1.45 2.47 0.00; Al 2.86 0.02 -0.01; Al -1.42 -0.82 -2.43; Al 1.42 -0.82 -2.43; Al 0.00 1.65 -2.43; N 0.00 0.00 3.79; Ta -2.90 -1.68 2.25; Ta 2.90 -1.68 2.25; Ta 0.00 3.35 2.25; Sc 0.00 -3.37 -2.48; Sc -2.92 1.69 -2.48; Sc 2.92 1.69 -2.48; N -1.45 -2.50 3.77; N -2.89 0.00 3.77; N 1.45 -2.50 3.77; N 2.89 0.00 3.77; N -1.44 2.50 3.77; N 1.44 2.50 3.77; Al 0.00 -4.96 0.00; Al -4.30 2.48 0.00; Al 4.30 2.48 0.00; Ta -1.45 -4.16 2.32; Ta -4.33 0.83 2.32; Ta 4.33 0.83 2.32; Ta -2.88 3.34 2.32; Ta 2.88 3.34 2.32; Al -2.87 -3.31 -2.51; Al 2.88 -3.31 -2.51; Al -4.30 -0.83 -2.51; Al 4.31 -0.83 -2.51; Al 1.43 4.15 -2.51; Al 0.00 -1.66 -4.84; Al -1.44 0.83 -4.84; Al 1.44 0.83 -4.84; Ta 0.00 -1.67 5.21; Ta -1.44 0.83 5.21; Ta 1.44 0.83 5.21; Sc -5.78 0.00 -0.23; Sc 5.78 0.00 -0.23; Sc -2.88 -1.66 -4.86; Sc 2.89 -1.66 -4.86; Sc 0.00 3.33 -4.86; Ta -2.89 -1.67 5.21; Ta 2.89 -1.67 5.21; Ta 0.00 3.34 5.21; N -4.33 -2.50 3.77; N -4.33 2.50 3.77; Al -1.44 -4.17 -4.86; Al 1.44 -4.17 -4.86; Al -4.33 0.84 -4.86; Al 4.33 0.84 -4.86; N 0.00 0.00 6.67; Ta -1.44 -4.17 5.21; Ta -4.33 0.83 5.21; Ta -2.89 3.34 5.21; Ta 4.34 0.83 5.21; N -5.78 0.00 3.78; N 5.78 0.00 3.78; Sc 0.00 0.00 -7.22; N -1.45 -2.50 6.66; N -2.89 0.00 6.66; N 1.45 -2.50 6.66; N -1.44 2.50 6.66; N 2.89 0.00 6.66; N 1.44 2.50 6.66; Ta -7.22 0.85 2.32; Al 7.24 -0.86 -2.51; Al -5.78 -1.67 -4.86; Al 5.78 -1.67 -4.86; Al -1.44 -2.50 -7.22; Al 1.44 -2.50 -7.22; Al -1.45 2.50 -7.22; Al 1.45 2.50 -7.22; Al -2.89 0.01 -7.22; Al 2.89 0.01 -7.22; Ta -5.78 -1.67 5.21; Ta 0.00 -1.67 8.12; Ta -1.44 0.83 8.12; Ta 1.45 0.83 8.12; N -4.33 -2.50 6.66; N 0.00 5.00 6.66; N -4.34 2.50 6.66; Ta -2.89 -1.67 8.12; Ta 2.89 -1.67 8.12; Ta 0.00 3.34 8.12; Al 4.33 2.50 -7.23; Al 0.00 -5.00 -7.23; Al 4.34 -2.50 -7.23; N -5.78 0.00 6.66; N 5.78 0.00 6.66; Ta -7.22 0.83 5.21; Ta -1.44 -4.17 8.12; Ta -4.33 0.83 8.12; Ta -2.89 3.34 8.11; Ta 4.33 0.83 8.12; Sc -5.78 0.00 -7.25; Sc 5.78 0.00 -7.25; N -8.67 0.00 3.77; N 0.00 0.00 9.55; Al 0.00 1.65 -9.59; Al -1.43 -0.82 -9.59; Al 1.43 -0.82 -9.59; N -1.45 -2.50 9.56; N -2.89 -0.01 9.56; N 1.45 -2.50 9.56; N 2.89 -0.01 9.56; N -1.44 2.51 9.56; N 1.44 2.51 9.56; Ta -5.78 -1.67 8.11; Sc 2.89 1.67 -9.63; Sc 0.00 -3.34 -9.63; Sc -2.89 1.67 -9.63; Al 2.89 -3.36 -9.60; Al 4.35 -0.82 -9.60; Al -4.35 -0.82 -9.60; N -4.33 -2.50 9.56; N 0.00 5.00 9.56; N -4.34 2.51 9.56; Ta -7.22 0.83 8.12; Ta 0.00 -1.67 11.01; Ta -1.45 0.84 11.01; Ta 1.45 0.84 11.01; N -5.78 0.00 9.55; N 5.78 0.00 9.55; Al 5.78 1.65 -9.60; Ta -2.89 -1.67 11.06; Ta 2.89 -1.67 11.06; Ta 0.00 3.34 11.06; Ta -1.44 -4.17 11.01; Ta -2.89 3.33 11.01; Ta 2.89 3.33 11.01; Ta -4.33 0.84 11.01; Ta 4.33 0.84 11.01; Al -7.21 -0.82 -9.60; Al 7.21 -0.82 -9.60; Al -1.39 0.80 -12.08; Al 0.00 -1.60 -12.08; Al 1.39 0.80 -12.08; Sc -2.89 -1.67 -11.89; Sc 0.00 3.34 -11.89; Sc 2.89 -1.67 -11.89; Al -4.39 0.80 -12.08; Al 1.50 -4.20 -12.08; Al 4.39 0.80 -12.08; Ta -7.23 0.84 11.01; Al -5.78 -1.60 -12.08; Al 5.78 -1.60 -12.08; Al 7.17 0.80 -12.08"}, "run_times": ["relaxations with the learned potential PET-MAD, which propose the guest's sites, 3 runs (108 to 156 atoms): 78 to 148 s each on 16 vCPUs (AMD EPYC).", "r²SCAN relaxation, 11 runs (108 to 156 atoms): 79 to 877 s each on 8 vCPUs (AMD EPYC).", "r²SCAN single point, with a search for lower electronic states, in the DFT code, 2 runs (108 atoms): 291 to 355 s each on 8 vCPUs (AMD EPYC).", "PBEsol stresses of the perfect crystal, for its lattice, in the DFT code (4 atoms): 5 s on 16 vCPUs (AMD EPYC).", "PBEsol single point, with a search for lower electronic states, in the DFT code, 2 runs (108 atoms): 137 s each on 8 vCPUs (AMD EPYC).", "RPBE stresses of the perfect crystal, for its lattice, in the DFT code (4 atoms): 5 s on 16 vCPUs (AMD EPYC).", "RPBE single point, with a search for lower electronic states, in the DFT code, 2 runs (108 atoms): 143 to 166 s each on 8 vCPUs (AMD EPYC).", "r²SCAN single point, with a search for lower electronic states, in the DFT code (156 atoms): 977 s on 16 vCPUs (AMD EPYC).", "r²SCAN single point, with a search for lower electronic states, in the DFT code, 5 runs (156 atoms): 46 to 251 s each on one H200.", "PBEsol single point, with a search for lower electronic states, in the DFT code, 2 runs (156 atoms): 645 to 716 s each on 16 vCPUs (Intel Xeon).", "RPBE single point, with a search for lower electronic states, in the DFT code, 2 runs (156 atoms): 504 to 567 s each on 16 vCPUs (AMD EPYC).", "PBEsol single point, with a search for lower electronic states, in the DFT code, 3 runs (156 atoms): 45 s each on one H200.", "RPBE single point, with a search for lower electronic states, in the DFT code, 3 runs (156 atoms): 38 to 47 s each on one H200."]}